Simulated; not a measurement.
{"formula": "Cu2MgSnS4", "space_group": "I-42m", "property": "Seebeck coefficient against doping and temperature", "of": {"carriers": "electrons"}, "method": {"name": "Boltzmann equation at a constant relaxation time, on HSE06's bands with spin–orbit coupling, as our own script fitted them to its levels and r²SCAN's", "program": "The DFT code and BoltzTraP2 26.3.1", "known_error": "In our tests on 16 doped crystals with gaps under 1 eV in r²SCAN, it missed 66 measured coefficients by 20 μV/K in the median, and nine in ten by under 70."}, "notes": ["BoltzTraP2 interpolated the bands from 224 k-points that symmetry leaves distinct, and misses further points near the edges by about 2 meV.", "Each mass is that of one parabolic band with as many electrons and the same conductivity or Seebeck coefficient.", "The values without an axis are for grains of all orientations side by side.", "While one sign of carrier conducts, the coefficient depends on how the relaxation time changes with energy, and not on its length. The second set of values has scattering in proportion to the density of states, which in doped crystals missed measurements by more, nearly always falling short, and sometimes had the wrong sign.", "Doping only moves the Fermi level in the static crystal's bands, which is crude at 10²¹ per cm³. Phonon drag and polarons are left out, and whether the crystal can be so doped or so heated isn't calculated.", "The remaining notes are on the crystal's structure and ground state.", "r²SCAN puts Cu's and Ag's filled d levels too high, so such a compound's gap is typically 0.6 to 1.1 eV too narrow, and can close."], "caution": "Some of these results are doubtful; see the notes after them.", "values": {"net_doping_per_cm3": [1e+18, 1e+19, 1e+20, 1e+21], "seebeck_coefficient_microvolt_per_K": {"300 K": [-300, -126, -35, null], "600 K": [-393, -205, -72, null], "900 K": [-454, -263, -113, null]}, "seebeck_coefficient_with_scattering_by_density_of_states_microvolt_per_K": {"300 K": [-246, -83, -9, null], "600 K": [-333, -148, -21, null], "900 K": [-386, -195, -39, null]}, "seebeck_coefficient_by_axis_microvolt_per_K": {"a": {"300 K": [-300, -127, -36, null], "600 K": [-394, -206, -74, null], "900 K": [-457, -265, -118, null]}, "c": {"300 K": [-298, -125, -34, null], "600 K": [-391, -203, -69, null], "900 K": [-450, -258, -103, null]}}, "conductivity_over_relaxation_time_1e18_per_ohm_m_s": {"300 K": [0.12, 1.1, 8.3, null], "600 K": [0.11, 1.0, 8.0, null], "900 K": [0.096, 0.93, 7.3, null]}, "conductivity_over_relaxation_time_by_axis_1e18_per_ohm_m_s": {"a": {"300 K": [0.12, 1.1, 8.3, null], "600 K": [0.11, 1.0, 8.0, null], "900 K": [0.095, 0.92, 7.4, null]}, "c": {"300 K": [0.12, 1.2, 8.3, null], "600 K": [0.11, 1.1, 7.9, null], "900 K": [0.097, 0.94, 7.2, null]}}, "undoped_seebeck_coefficient_microvolt_per_K": {"900 K": -443}, "undoped_seebeck_coefficient_with_scattering_by_density_of_states_microvolt_per_K": {"900 K": -804}, "undoped_seebeck_coefficient_by_axis_microvolt_per_K": {"a": {"900 K": -419}, "c": {"900 K": -493}}, "undoped_conductivity_over_relaxation_time_1e18_per_ohm_m_s": {"900 K": 0.00078}, "undoped_conductivity_over_relaxation_time_by_axis_1e18_per_ohm_m_s": {"a": {"900 K": 0.00079}, "c": {"900 K": 0.00077}}, "undoped_carriers_of_each_sign_per_cm3": {"900 K": 6400000000000000.0}, "fermi_level_above_the_conduction_band_bottom_eV": {"300 K": [-0.02, 0.06, 0.29, null], "600 K": [-0.11, 0.03, 0.27, null], "900 K": [-0.22, -0.03, 0.24, null]}, "conductivity_mass_in_electron_masses": {"300 K": [0.23, 0.25, 0.34, null], "600 K": [0.26, 0.27, 0.35, null], "900 K": [0.29, 0.3, 0.39, null]}, "seebeck_mass_in_electron_masses": {"300 K": [0.22, 0.22, 0.25, null], "600 K": [0.23, 0.23, 0.27, null], "900 K": [0.25, 0.25, 0.3, null]}, "highest_power_factor_over_relaxation_time_1e10_W_per_m_K2_s": {"300 K": 1.8, "600 K": 6.0, "900 K": 14}, "doping_at_that_power_factor_per_cm3": {"300 K": 8e+18, "600 K": 4e+20, "900 K": 4e+20}, "seebeck_coefficient_at_that_power_factor_microvolt_per_K": {"300 K": -138, "600 K": -56, "900 K": -83}, "with_a_coefficient_of_at_least_100_microvolt_per_K": {"highest_power_factor_over_relaxation_time_1e10_W_per_m_K2_s": {"600 K": 4.9, "900 K": 9.6}, "doping_at_that_power_factor_per_cm3": {"600 K": 3e+19, "900 K": 1e+20}, "seebeck_coefficient_at_that_power_factor_microvolt_per_K": {"600 K": -136, "900 K": -101}}, "gap_of_these_bands_eV": 1.47}, "structure": {"cell": {"a": 5.523, "c": 10.813}, "sites": [["Cu", "4d", 0, 0.5, 0.25], ["Mg", "2a", 0, 0, 0], ["Sn", "2b", 0, 0, 0.5], ["S", "8i", 0.2484, 0.2484, 0.3641]], "relaxed_in": "r²SCAN", "starting_structure": "a calculated one, made by putting other elements into a structure from the Materials Project or the Crystallography Open Database and relaxing it with the learned potential PET-OMat"}, "ground_state": {"method": "r²SCAN", "program": "dft", "energy_above_hull_meV_per_atom": 19, "magnetic_order": "none"}, "notes_on_the_results": {"notes": ["The bands are r²SCAN's, corrected by a fit to HSE06's own levels at 47 k-points. Near the edges the fit misses a point that is left out of it by about 5 meV, on average.", "The bands have a gap of 1.47 eV, against a gap of 0.60 eV in r²SCAN with spin–orbit coupling.", "Within 0.3 eV of their bottom, the conduction bands have minima at Γ (one valley).", "The undoped values hang on the gap, and the coefficient above all on the assumption that electrons and holes have the same relaxation time. At 900 K they hold only for a perfect crystal, since a real one's defects can outnumber so few carriers. At 900 K the coefficient can be tens of μV/K off, since the sums count no state over 18 kT from the Fermi level. At 300 and 600 K the gap is too wide for the sums to give them.", "A null Seebeck coefficient at one doping is where the Fermi level would lie over 0.5 eV beyond the gap, which wasn't calculated.", "The highest power factor is sought among the dopings of 10¹⁷ to 10²¹ per cm³ that give the coefficient the carriers' own sign, and leave the Fermi level within 0.5 eV of the gap. At 600 and 900 K it is still rising at one of those limits. At 600 and 900 K its coefficient is under 100 μV/K in size, so the carriers' own conduction of heat would leave a poor thermoelectric."]}, "run_times": {"this_property": ["r²SCAN+SOC single point with band energies, 4 runs (8 atoms, 147 k-points): from 16 s (bands at 30 k-points) to 25 s (bands at 91 k-points) on 16 vCPUs (AMD EPYC), summing to 85 s.", "r²SCAN+SOC single point with band energies, 3 runs (8 atoms, 147 k-points): from 27 s (bands at 3 k-points) to 32 s (bands at 6 k-points) on 4 vCPUs (AMD EPYC), summing to 89 s.", "Gaussian-process model of a hybrid's correction to the bands, 3 runs: 1 to 2 s each on 4 vCPUs (Intel Xeon), summing to 4 s.", "HSE06+SOC single point with band energies, 2 runs (8 atoms, 3×3×3 k-mesh, light settings): 2.2 min (bands at 18 k-points) and 4.7 min (bands at 23 k-points) on 16 vCPUs (AMD EPYC).", "BoltzTraP2, band interpolation and Boltzmann transport (8 atoms, 10 bands, 224 irreducible k-points): 10 s on 4 vCPUs (Intel Xeon).", "BoltzTraP2, band interpolation and search for valleys (8 atoms, 10 bands, 224 irreducible k-points): 10 s on 4 vCPUs (Intel Xeon).", "Together these used 2.4 vCPU-hours."]}}